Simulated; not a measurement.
{"formula": "Rb3Sc2US6", "space_group": "C2/m", "property": "effective masses", "method": {"name": "r²SCAN+rVV10 without spin–orbit coupling or phonons, as the bare bands' conductivity masses, averaged over each edge's carriers at 300 K", "program": "The DFT code and BoltzTraP2 26.3.1", "known_error": "Our tests don't cover masses that fail their checks, or that are from a gap under 0.1 eV."}, "notes": ["Values are capped at 50 mₑ. A heavier mass is only rough, and the interpolation's noise can make it far too light.", "In reality an actinide's 5f bands are much changed by spin–orbit coupling and by correlation, which are left out, so the figures for any edge that is made of them are only a rough guide.", "The remaining notes are on the crystal's structure and ground state.", "A partly filled 5f shell has several states in r²SCAN, and a calculation can end in one that is up to 0.1 eV per atom above the lowest, with another gap and another ranking of the magnetic orders.", "The ground state's moments on uranium are the spins alone, without the orbital moments that spin–orbit coupling brings. The real moments on uranium, and their order, may be quite different, or they may vanish.", "r²SCAN puts the filled 5f levels of uranium too high and the empty ones too low, so the real gap may be much wider than r²SCAN's.", "r²SCAN+rVV10 can choose the wrong magnetic order, or give one to a crystal that really has none."], "caution": "Some of these results are doubtful; see the notes after them.", "structure": {"cell": {"a": 6.832, "b": 11.832, "c": 7.923, "beta": 106.74}, "sites": [["Rb", "2a", 0, 0, 0], ["Rb", "4g", 0, 0.3363, 0], ["Sc", "4h", 0, 0.1669, 0.5], ["U", "2d", 0, 0.5, 0.5], ["S", "4i", 0.2118, 0, 0.688], ["S", "8j", 0.2386, 0.3245, 0.6892]], "relaxed_in": "r²SCAN+rVV10", "starting_structure": "a calculated one from the Alexandria database"}, "values": {"electron_mass_mₑ": null, "hole_mass_mₑ": null}, "ground_state": {"method": "r²SCAN+rVV10", "program": "dft", "energy_above_hull_meV_per_atom": 13, "magnetic_order": "ferromagnetic", "kind_of_order_is_decided_in_this_method": false}, "notes_on_the_results": {"notes": ["Carrier masses, by BoltzTraP2 on the DFT code's bands in r²SCAN+rVV10 without spin–orbit coupling, whose gap is 0.06 eV. They are averaged over the carriers in all of a band edge's valleys at 300 K, with one relaxation time. Below, k is in the reciprocal axes of the conventional cell. The figures in these notes are only a guide, and aren't given as values.", "Electrons, whose edge lies at the zone-boundary point k = (0, 1, 0): 0.41 mₑ at 2° from a, 0.42 along b and 0.85 at 2° from the normal to the ab plane, with a harmonic mean of 0.50. Their density-of-states mass, that of one band with both spins which would hold as many carriers as all their valleys do, is 0.75 mₑ. At the edge's own wavevector, the next band of its spin lies 0.84 eV higher. Among the states within 0.1 eV of the edge, that vertical distance falls to about 0.41 eV. The other spin's edge lies about 0.18 eV higher.", "Holes, whose edge lies at Γ: 2.51 mₑ along a, 4.78 along b and 220 normal to the ab plane, with a harmonic mean of 4.90. Their density-of-states mass, that of one band with both spins which would hold as many carriers as all their valleys do, is 6.92 mₑ. At the edge's own wavevector, the next band of its spin lies 0.18 eV lower. Among the states within 0.1 eV of the edge, that vertical distance falls to about 0.02 eV. The other spin's edge lies about 2.29 eV lower.", "With a gap under 0.1 eV the masses are unsure, since a slight error in the levels could close it, or change a light mass greatly.", "The remaining notes are on the crystal's structure and ground state.", "The magnetic order is undecided, since the lowest states are too close to rank with confidence."]}, "run_times": {"this_property": ["r²SCAN+rVV10 single point with band energies, 7 runs (12 atoms, 480 k-points, spin-polarised): from 37 s (bands at 259 k-points) to 2.0 min (bands at 320 k-points) on 16 vCPUs, summing to 10 min.", "BoltzTraP2, band interpolation and Boltzmann transport (12 atoms, 9 bands, 644 irreducible k-points): 29 s on 4 vCPUs (Intel Xeon).", "Together these used 2.7 vCPU-hours."]}}